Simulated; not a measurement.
{"formula": "AlP", "space_group": "F-43m", "property": "a dopant's or impurity's charge states, levels and formation energy", "of": {"defect": "interstitial Au"}, "series": ["Guests between the atoms in AlP (F-43m)", "Au between the atoms in different crystals"], "results": {"r²SCAN": {"method": {"name": "r²SCAN supercell at one k-point, searched from several starting structures in PBEsol, corrected for its size, and set against HSE06's band edges, with the energies of the states that are stable or nearly so from a larger supercell of 128 atoms", "program": "VASP 6.6.1 for the supercells and the alignment of the band edges, and our DFT code for the host's permittivities, gap in HSE06 and competing phases, with our own scripts for the search, the relaxations and the size correction", "known_error": "As it's run here, against 10 measured levels of interstitials (all in Si or Ge), this method was 0.08 eV off on average, or 7% of the gap (18% at worst), where guessing mid-gap is 27% off. Any that it didn't find in the gap (2) count as at its edge. That passed our mark. As it's run here, against 33 measured levels of 4d and 5d metals on a site (21 in Si or Ge), this method was 0.18 eV off on average, or 14% of the gap (35% at worst), and mostly too high, where guessing mid-gap is 26% off. Any that it didn't find in the gap (5) count as at its edge. That passed our mark. The tests of the method as it's run here weren't blind: the calculation, and our rules for which values count, were refined after results on those cases had been seen, though nothing was fitted to them. Formation energies were checked only for 8 interstitial 3d metals in Si, and were 0.43 eV (16%) from measured ones on average, and mostly too low.", "formation_energies": "They are VASP's, all raised by 0.03 eV, which is our DFT code's difference from it on single points at a charge of +1, each with its own elements. That is because VASP's PAW files here are lighter."}, "values": {"host_band_gap_in_HSE06_eV": 2.28, "stable_charges": [1, 0], "further_charges_may_be_stable": true, "transition_levels": [{"charges": "+1/0", "above_valence_band_eV": null, "below_conduction_band_eV": null}], "formation_energy_with_fermi_level_at_valence_band_top_eV": {"+2": 1.24, "+1": 1.18, "0": null, "-1": 5.32}, "formation_energy_with_fermi_level_in_mid_gap_eV": 2.33, "growth_for_these_energies": {"favours_the_defect": "most", "chemical_potentials_from_elements_at_0_K_eV": {"Au": 0.0}, "in_equilibrium_with": ["elemental Au"]}, "unpaired_electrons": {"+1": 0, "0": 1}}, "bader_charges": {"method": "Bader's partition of r²SCAN's density in our DFT code, on VASP's structures and spins, in units of e. They are usually much smaller than formal charges.", "by_the_cell's_charge": {"+1": {"guest": -0.73, "nearest_neighbours": [{"element": "Al", "count": 3, "mean_charge": 2.21, "in_the_perfect_crystal": 2.21}, {"element": "P", "count": 3, "mean_charge": -1.79, "in_the_perfect_crystal": -2.21}]}}}, "second_code": {"method": "Our DFT code repeated the stable states in r²SCAN as single points on VASP's structures and spins, with its own PAW files and its own energies of the elements. It then searched each for a lower electronic state, with the spin free and the atoms held. The structures, the band edges, any change in a larger supercell and any hydrogen-like estimate are taken from the first calculation, so those aren't checked. For a localised carrier only the closed shell at its structure was repeated, since its energy is taken from that.", "formation_energy_from_the_elements_in_mid_gap": {"VASP_eV": 2.3, "dft_eV": 2.33, "difference_as_percent": 1.2}, "search_by_charge": {"+1": "It found no state more than 0.05 eV lower."}}}, "HSE06": {"method": {"name": "HSE06 supercell at one k-point, with the atoms relaxed from where r²SCAN left them after a search in PBEsol, and corrected for its size, with r²SCAN's changes of energy in a larger supercell of 128 atoms", "program": "Our DFT code, after the semilocal runs in VASP 6.6.1, with our own scripts for the search, the relaxations and the size correction", "known_error": "As it's run here, against 9 measured levels of interstitials (all in Si or Ge), this method was 0.13 eV off on average, or 12% of the gap (28% at worst), where guessing mid-gap is 26% off. Any that it didn't find in the gap (2) count as at its edge. That missed our pass mark, since it lacked over a fifth of the levels. It gave no value for 1 more. As it's run here, against 33 measured levels of 4d and 5d metals on a site (21 in Si or Ge), this method was 0.12 eV off on average, or 10% of the gap (32% at worst), and mostly too high, where guessing mid-gap is 26% off. Any that it didn't find in the gap (6) count as at its edge. That passed our mark. The tests of the method as it's run here weren't blind: the calculation, and our rules for which values count, were refined after results on those cases had been seen, though nothing was fitted to them."}, "values": {"host_band_gap_eV": 2.28, "stable_charges": [1, 0, -1], "further_charges_may_be_stable": true, "transition_levels": [{"charges": "+1/0", "above_valence_band_eV": 2.08, "below_conduction_band_eV": 0.2}, {"charges": "0/-1", "above_valence_band_eV": 2.16, "below_conduction_band_eV": 0.12}], "capture_of_a_carrier": {"charge_before": 0, "captures": "hole", "zero_phonon_line_eV": 2.08, "relaxation_energy_eV": 0.4, "mean_phonon_energy_meV": 29, "huang_rhys_factor": null, "classical_barrier_to_nonradiative_capture_eV": 1.78, "emission_peak_if_radiative_eV": 1.68, "emission_width_at_300_K_eV": 0.35}}}, "DD-RSH-CAM": {"method": {"name": "DD-RSH-CAM supercell at one k-point, with the atoms relaxed from where r²SCAN left them after a search in PBEsol, and corrected for its size, with r²SCAN's changes of energy in a larger supercell of 128 atoms", "program": "Our DFT code, after the semilocal runs in VASP 6.6.1, with our own scripts for the search, the relaxations and the size correction", "known_error": "As it's run here, against 9 measured levels of interstitials (all in Si or Ge), this method was 0.23 eV off on average, or 20% of the gap (54% at worst), and mostly too high, where guessing mid-gap is 26% off. Any that it didn't find in the gap (2) count as at its edge. That missed our pass mark, since it lacked over a fifth of the levels. It gave no value for 1 more. As it's run here, against 31 measured levels of 4d and 5d metals on a site (21 in Si or Ge), this method was 0.17 eV off on average, or 13% of the gap (32% at worst), and mostly too high, where guessing mid-gap is 25% off. Any that it didn't find in the gap (6) count as at its edge. That passed our mark. It gave no value for 2 more. The tests of the method as it's run here weren't blind: the calculation, and our rules for which values count, were refined after results on those cases had been seen, though nothing was fitted to them."}, "values": {"host_band_gap_eV": 2.49, "stable_charges": [1, 0, -1], "further_charges_may_be_stable": true, "transition_levels": [{"charges": "+1/0", "above_valence_band_eV": 2.19, "below_conduction_band_eV": 0.29}, {"charges": "0/-1", "above_valence_band_eV": 2.31, "below_conduction_band_eV": 0.18}], "capture_of_a_carrier": {"charge_before": 0, "captures": "hole", "zero_phonon_line_eV": 2.19, "relaxation_energy_eV": 0.34, "mean_phonon_energy_meV": 30, "huang_rhys_factor": null, "classical_barrier_to_nonradiative_capture_eV": 2.49, "emission_peak_if_radiative_eV": 1.85, "emission_width_at_300_K_eV": 0.33}}}}, "formation_energy_from_the_elements_in_mid_gap": {"about": "The guest comes from its element at 0 K, and any atom that it replaces returns to its own, so no compound limits their chemical potentials. The Fermi level is in the middle of HSE06's gap, and each method has its own lowest charge there. The elements have r²SCAN's structures and magnetic orders in each method, but for weak moments and moves worth under 0.05 eV, and any change that r²SCAN found in a larger supercell is added in each. Unless it's noted otherwise, the r²SCAN and rev-vdW-DF2 values are VASP's, shifted by our DFT code's difference from it on single points in r²SCAN. The HSE06 value comes from the same code and supercells as its levels, with no dispersion forces. The rev-vdW-DF2 value comes from single points in VASP on r²SCAN's structures and spins, at each charge within 0.5 eV of the lowest in r²SCAN. HSE06's and rev-vdW-DF2's formation energies haven't been checked against measurements.", "r²SCAN": {"program": "VASP, shifted towards our DFT code", "charge": 1, "energy_eV": 2.33}, "HSE06": {"program": "our DFT code", "charge": 1, "energy_eV": 2.3, "by_charge_with_fermi_level_at_valence_band_top_eV": {"+1": 1.16, "0": 3.23, "−1": 5.39}}, "rev-vdW-DF2": {"program": "VASP, shifted towards our DFT code", "charge": 1, "energy_eV": 2.36}, "agreement": {"on_the_sign": "they agree", "spread_eV": 0.06, "spread_as_percent_of_the_mean_size": 3}}, "explaining_quantities": {"about": "These are for the first supercell, and the charges that came out stable, except those whose energy is only an estimate. Each functional relaxes from the last one's structure, and stops once it's predicted to gain under 8 meV more (16 in r²SCAN, after its first step), so distances may be a few hundredths of an Å off its own minimum, or still the last one's. One k-point can split bonds that should be equal, by as much as 6% for a soft centre in a narrow gap, and so a splitting of that size doesn't show a real distortion. A guest's move off its site may be false too. Orbitals are Kohn–Sham ones at the supercell's one k-point, which misses the band edges, and count from that functional's own valence-band top with no correction for the cell's charge, so they aren't transition levels. The nearest atoms needn't all be bonded.", "host_band_edges_on_r²SCAN's_structure_with_the_mean_potentials_aligned": {"r²SCAN": {"valence_band_top_eV": 0.0, "conduction_band_bottom_eV": 1.93}, "HSE06": {"valence_band_top_eV": -0.3, "conduction_band_bottom_eV": 1.98}}, "host_static_permittivity_in_r²SCAN_principal_values": [9.5, 9.5, 9.5], "r²SCAN": {"moments_and_shares": "within VASP's atomic spheres", "by_charge": {"+1": {"nearest_atoms_Å": {"P": [2.4, 2.41, 2.46], "Al": [2.45, 2.58, 2.62]}, "largest_move_of_a_host_atom_Å": 0.24, "the_cell's_moment_μB": 0, "highest_filled_orbital": {"eV": -0.08, "percent_on_the_guest": 7}, "lowest_empty_orbital": {"eV": 2.34, "percent_on_the_guest": 19}}, "0": {"is_settled": false, "nearest_atoms_Å": {"Al": [2.43, 2.44, 2.44, 2.86], "P": [2.53, 2.53, 2.55]}, "largest_move_of_a_host_atom_Å": 0.21, "percent_of_the_trapped_carrier_on_the_guest": 41}}}, "HSE06": {"moments_and_shares": "Hirshfeld's and Voronoi's, in our DFT code", "by_charge": {"+1": {"nearest_atoms_Å": {"P": [2.4, 2.41, 2.46], "Al": [2.46, 2.59, 2.62]}, "largest_move_of_a_host_atom_Å": 0.24, "the_cell's_moment_μB": 0, "highest_filled_orbital": {"eV": -0.11, "percent_on_the_guest": 3}, "lowest_empty_orbital": {"eV": 2.73, "percent_on_the_guest": 5}}, "0": {"nearest_atoms_Å": {"Al": [2.44, 2.45, 2.46, 2.88], "P": [2.52, 2.51, 2.54]}, "largest_move_of_a_host_atom_Å": 0.22, "the_cell's_moment_μB": 1, "moment_on_the_guest_μB": 0.19, "highest_filled_orbital": {"eV": 1.84, "percent_on_the_guest": 19}, "lowest_empty_orbital": {"eV": 2.41}}, "-1": {"nearest_atoms_Å": {"Al": [2.42, 2.43, 2.43, 2.64], "P": [2.55, 2.56, 2.62]}, "largest_move_of_a_host_atom_Å": 0.32, "the_cell's_moment_μB": 0, "highest_filled_orbital": {"eV": 1.88, "percent_on_the_guest": 18}, "lowest_empty_orbital": {"eV": 2.91, "percent_on_the_guest": 0}}}}, "DD-RSH-CAM": {"moments_and_shares": "Hirshfeld's and Voronoi's, in our DFT code", "by_charge": {"+1": {"nearest_atoms_Å": {"P": [2.4, 2.41, 2.46], "Al": [2.46, 2.59, 2.62]}, "largest_move_of_a_host_atom_Å": 0.24, "the_cell's_moment_μB": 0, "highest_filled_orbital": {"eV": -0.13, "percent_on_the_guest": 3}, "lowest_empty_orbital": {"eV": 2.94, "percent_on_the_guest": 5}}, "0": {"nearest_atoms_Å": {"Al": [2.44, 2.46, 2.46, 2.88], "P": [2.52, 2.52, 2.54]}, "largest_move_of_a_host_atom_Å": 0.22, "the_cell's_moment_μB": 1, "moment_on_the_guest_μB": 0.18, "highest_filled_orbital": {"eV": 1.89, "percent_on_the_guest": 18}, "lowest_empty_orbital": {"eV": 2.67, "percent_on_the_guest": 15}}, "-1": {"nearest_atoms_Å": {"Al": [2.42, 2.43, 2.43, 2.65], "P": [2.56, 2.56, 2.62]}, "largest_move_of_a_host_atom_Å": 0.3, "the_cell's_moment_μB": 0, "highest_filled_orbital": {"eV": 1.93, "percent_on_the_guest": 17}, "lowest_empty_orbital": {"eV": 3.12, "percent_on_the_guest": 0}}}}}, "structure": {"host": {"relaxed_in": "r²SCAN", "relaxed_by": "our DFT code", "cell": {"a": 5.478}, "sites": [["Al", "4a", 0, 0, 0], ["P", "4c", 0.25, 0.25, 0.25]], "starting_structure": "a measured one from the Crystallography Open Database"}, "defect_in_r²SCAN": {"supercell_vectors_Å": [[-8.218, 0.0, 8.218], [0.0, 8.218, 8.218], [-8.218, 8.218, 0.0]], "the_16_nearest_atoms_from_the_guest_by_charge_Å": {"+1": [["P", 1.11, -0.86, 1.95], ["P", -1.96, -0.82, -1.13], ["Al", -0.42, -2.38, 0.42], ["P", 0.97, 2.01, -1.04], ["Al", 2.48, 0.56, 0.44], ["Al", -0.47, 0.58, -2.51], ["P", -1.73, 1.86, 1.71], ["Al", -0.38, 0.53, 3.19], ["Al", -3.21, 0.54, 0.35], ["Al", -0.41, 3.33, 0.37], ["P", 0.97, -3.61, -0.99], ["Al", 2.3, -2.17, -2.33], ["P", 3.72, -0.83, -0.98], ["P", 0.95, -0.82, -3.74], ["P", -1.81, -3.59, 1.79], ["P", 3.73, 1.96, 1.8]], "0, not settled": [["Al", -1.04, -1.93, 1.04], ["Al", 1.94, 1.06, 1.03], ["Al", -1.03, 1.06, -1.95], ["P", -2.45, -0.4, -0.45], ["P", 0.45, -0.41, 2.46], ["P", 0.43, 2.47, -0.44], ["Al", 1.66, -1.63, -1.66], ["P", 0.38, -3.19, -0.38], ["P", 3.22, -0.35, -0.39], ["P", 0.38, -0.35, -3.23], ["Al", -3.72, 0.98, 0.95], ["Al", -0.95, 0.98, 3.72], ["Al", -0.95, 3.75, 0.95], ["P", -2.3, 2.32, 2.3], ["Al", -3.71, -1.81, -1.83], ["Al", 1.83, -1.81, 3.71]]}}}, "notes": {"on all the methods": ["Charges from +3 to −1 were calculated, in a supercell of 54 atoms whose images lie 11.6 Å apart. There, at one mean-value k-point, away from Γ, VASP relaxed 114 defect structures with PBEsol, and then, with r²SCAN, the best at each charge that the defect held. A relaxation stops, often at its first step in the second functional, once it is predicted to gain under 4 meV more in the first or 8 meV in the second (16 after its first step), and that gain is counted. One that runs out of steps may have up to 50 meV left. The size correction (after Kumagai and Oba) uses a static permittivity of 9.5. Of the structures in PBEsol, 80 began from random places, at charges of +2, +1, 0 and −1. An earlier best structure at each such charge was also relaxed further in PBEsol, towards a tolerance of 0.2 meV. Where PBEsol left other forms near the best there, the lowest few were relaxed in r²SCAN too. Last, six in PBEsol began from the best structure of a nearby charge. That stage, with its finds carried to nearby charges, lowered the first supercell's own state by 0.23 eV at +2. Since the first supercell's size can decide between close structures, two more of them, at a charge of +1, were relaxed in r²SCAN in a larger one too. No clearly lower state came of that.", "Only its likeliest places and some random ones were calculated, so a lower one may have been missed.", "A guest that takes a host atom's site, and leaves that atom between the others, can count as this defect too, but the search often misses such forms. The values aren't compared with those of the two as separate defects, which may cost less.", "Only the nearest neighbours are listed, so longer bonds may be left out.", "Every value leaves out spin–orbit coupling, which in r²SCAN narrows the host's gap by 0.02 eV (1%). It is strong in the 5d shell of Au, so any level or spin that involves that shell is less sure.", "The host was relaxed with its symmetry kept. On a coarser k-mesh that both codes took, VASP's gap with the supercell's PAW files differs from our DFT code's in HSE06 by +0.004 eV (+0.2%), and in DD-RSH-CAM by +0.014 eV (+0.6%).", "DD-RSH-CAM's share of exact exchange comes from the electronic permittivity in r²SCAN, and wasn't made self-consistent. Fitted to the screening in the random-phase approximation on r²SCAN's bands, its inverse range is 1.23 Å⁻¹.", "The search can still miss a lower structure. In 91 settled defects of a random sample, twelve further random starting structures at each charge that they held lowered the least energy at some Fermi level by over 0.1 eV in 11, in r²SCAN's first supercell. The median of those falls was 0.4 eV (17% of the gap), and the largest 1.9 eV. Counting unstable charges too, 27 of 424 states fell by over 0.1 eV. This record's search had one more round than was tested there, and how often that still misses a structure wasn't measured.", "At a charge of +2, the search's last stage replaced its earlier state, for a gain of under 0.5 eV. That earlier state could still be the lower in a larger supercell or a hybrid.", "To scale any error here, 0.1 eV is 4.4% of this crystal's gap in HSE06. The tests and other runs of ours that the methods' notes cite mostly used earlier builds of the programs."], "on r²SCAN": ["Aligned by the mean electrostatic potential, HSE06's valence-band top lies 0.30 eV below r²SCAN's, and its conduction-band bottom 0.05 eV above r²SCAN's, whose gap is 1.93 eV with the supercell's settings. Unless it is said below, a deep level stays put while those edges move, so its depth changes by that edge's shift.", "With r²SCAN, VASP also relaxed the states that are stable or nearly so in a larger supercell, of 128 atoms whose images lie 15.5 Å apart, and corrected them likewise. That changed their energies by −0.09 eV at +2, +0.05 eV at +1, −0.03 eV at 0, +0.01 eV at 0 with the electron trapped and −0.15 eV at −1. The results include those changes, while the structures and the relaxation that follows a capture are the first cell's. Any other charge takes the change of the nearest one that was repeated without a trapped carrier. Counting from the valence-band top, the first cell alone gave (+1/0) at 1.86 eV. Not all of that is settled.", "It isn't known whether the defect can turn negative.", "At a charge of +1, it has 3 P at 2.40 to 2.46 Å and 3 Al at 2.45 to 2.62 Å. At a charge of 0 the defect has the localised electron. 41% of its orbital is on one Au, with 20% in all on three P nearby. The Au's 3 bonds to P, of 2.40 to 2.46 Å, lengthen by between 0.09 and 0.13 Å. The Au moves 0.92 Å out of the plane of those three.", "At a charge of −1 it or the atoms near it can rearrange, but the best such structure that was found misses being stable by 0.04 eV where it comes nearest: it has 4 Al at 2.40 to 2.64 Å and 3 P at 2.56 to 2.63 Å.", "The following capture's numbers are only for information, and aren't settled, since the energy of one of its two charges isn't. At a charge of 0 the defect can capture a hole from the valence-band top, which frees 1.82 eV. The atoms then move, by 12.6 amu^½ Å in mass-weighted distance, and give 0.46 eV to phonons, so the emission peaks at 1.36 eV. Of that relaxation, 0.06 eV is the correction for the cell's size, mostly for the ions' polarisation beyond it. The motion and its forces are only those within the cell. By the forces that set off that motion, the phonons' mean energy is 29 meV, and so the Huang–Rhys factor is 16. That makes the band 0.27 eV wide at half its height in the cold, and 0.38 eV at 300 K. The two states' parabolas cross 1.0 eV up, which is the classical barrier to capture without light. Any error in HSE06's gap passes into these energies.", "Where Au has a partly filled d or f shell, its levels are less sure, since r²SCAN misplaces such a shell.", "At a charge of 0 the electron is loosely trapped. In our tests such ones came out up to 1.1 eV deeper than in HSE06, so that charge's energy and levels aren't settled.", "These numbers aren't settled, and are only for information. With the Fermi level at the valence-band top, the formation energy came out at 3.00 eV at a charge of 0. A localised carrier's energy is from an orbital of the distorted cell without it, and moves with its band edge from r²SCAN to HSE06. Counted from the valence-band top, the runs put the level (+1/0) at 1.82 eV.", "With the Fermi level at the valence-band top, the formation energy is 2.25 eV at a charge of +3. By these runs that charge is never stable, and in a larger cell the defect may not keep it.", "The chemical potentials rest on energies at 0 K in r²SCAN, by our DFT code, of the elements, the host and any competing phases, each relaxed within its symmetry and searched for lower magnetic states in small cells. Those phases were picked from lists of known and predicted crystals by earlier calculations and learned potentials' estimates, so one may have been missed. Unmeasured cells that seem to be only the host with a little of the guest weren't counted."], "on HSE06": ["Our DFT code then relaxed the perfect cell and six of the defect's structures in HSE06, on the same lattice. The perfect cell's atoms hardly moved. The valence-band top is the perfect cell's highest level, moved by HSE06's step from its k-point to the true top, and the gap of 2.3 eV is HSE06's by our DFT code.", "At each structure's end our DFT code searched for a lower electronic state, with the net spin free. The atoms were held in that search, so it can miss a state that is lower only once they have moved. For the states that count it found none more than 0.03 eV lower.", "With r²SCAN, VASP also relaxed the states that are stable or nearly so in a larger supercell, of 128 atoms whose images lie 15.5 Å apart, and corrected them likewise. That changed their energies by −0.09 eV at +2, +0.05 eV at +1, +0.01 eV at 0 and −0.15 eV at −1. HSE06 wasn't run in that cell, and its energies at those charges are given the same changes. Any other charge takes the change of the nearest one that was repeated without a trapped carrier. Where its own electron is spread and not trapped, that state takes the change of the one without it.", "As the Fermi level rises through the gap, the defect's charge goes from +1 to 0, then −1. (+1/0) lies 2.08 eV above the valence-band top and 0.20 eV below the conduction-band bottom. (0/−1) lies 2.16 eV above the valence-band top and 0.12 eV below the conduction-band bottom.", "Counting from the valence-band top, the study from r²SCAN's energies, in the same gap, has (+1/0) at 1.82 eV. That study's energy at a charge of 0 isn't plain r²SCAN's, whose self-interaction tends to spread a carrier. The trapped electron's energy is taken from its orbital, as calculated in the same structure without that carrier. Not all of that study's levels are settled.", "At a charge of +1, it has 3 P at 2.40 to 2.46 Å and 3 Al at 2.46 to 2.62 Å. At a charge of 0, with one unpaired electron, it has 4 Al at 2.44 to 2.88 Å and 3 P at 2.52 Å. At a charge of −1, it has 4 Al at 2.42 to 2.64 Å and 3 P at 2.55 to 2.62 Å.", "The defect's own relaxation in HSE06 gained 0.01 eV at +3, 0.02 eV at +2, 0.01 eV at +1, 0.01 eV at 0 and 0.01 eV at −1. With self-interaction taken out, the study in r²SCAN traps an electron 0.47 eV from the conduction-band bottom, at a charge of 0. Methods can differ by half an eV or more on such a carrier, even on one structure.", "At a charge of 0 the defect can capture a hole from the valence-band top, which frees 2.08 eV. The atoms then move, by 12.3 amu^½ Å in mass-weighted distance, and give 0.40 eV to phonons, so the emission peaks at 1.68 eV. Of that relaxation, 0.06 eV is the correction for the cell's size, mostly for the ions' polarisation beyond it. The motion and its forces are only those within the cell. By the forces that set off that motion, the phonons' mean energy is 29 meV. That makes the band 0.25 eV wide at half its height in the cold, and 0.35 eV at 300 K. The two states' parabolas cross 1.8 eV up, which is the classical barrier to capture without light. Any error in HSE06's gap passes into these energies. Stiff modes rule the phonons' mean energy, and far softer ones the atoms' motion, so that Huang–Rhys factor can't be trusted. This isn't the light of a transition within Au's own d or f shells, which wasn't calculated. This hybrid's light, as it's calculated here, wasn't checked against measurement.", "Where Au has a partly filled d or f shell, its levels are less sure, since its starting structures and spins come from semilocal functionals, and a hybrid too can misplace such a shell.", "No starting structure put a second electron into the first one's distortion, so a state with two may lie lower than any here, which would deepen its level or add one.", "The charge 0 is stable by only 0.04 eV, which is within this method's error, so it may not be stable at all."], "on DD-RSH-CAM": ["Our DFT code then relaxed the perfect cell and six of the defect's structures in DD-RSH-CAM, on the same lattice. The perfect cell's atoms hardly moved. The valence-band top is the perfect cell's highest level, moved by DD-RSH-CAM's step from its k-point to the true top, and the gap of 2.5 eV is DD-RSH-CAM's by our DFT code. DD-RSH-CAM's share of exact exchange falls from 100% at short range to 14% at long range, which is the inverse of the crystal's electronic permittivity, and is half way between at 0.4 Å.", "At each structure's end our DFT code searched for a lower electronic state, with the net spin free. The atoms were held in that search, so it can miss a state that is lower only once they have moved. For the states that count it found none more than 0.03 eV lower.", "With r²SCAN, VASP also relaxed the states that are stable or nearly so in a larger supercell, of 128 atoms whose images lie 15.5 Å apart, and corrected them likewise. That changed their energies by −0.09 eV at +2, +0.05 eV at +1, +0.01 eV at 0 and −0.15 eV at −1. DD-RSH-CAM wasn't run in that cell, and its energies at those charges are given the same changes. Any other charge takes the change of the nearest one that was repeated without a trapped carrier. Where its own electron is spread and not trapped, that state takes the change of the one without it.", "As the Fermi level rises through the gap, the defect's charge goes from +1 to 0, then −1. (+1/0) lies 2.19 eV above the valence-band top and 0.29 eV below the conduction-band bottom. (0/−1) lies 2.31 eV above the valence-band top and 0.18 eV below the conduction-band bottom.", "Counting from the valence-band top, the study from r²SCAN's energies, in HSE06's gap of 2.3 eV, has (+1/0) at 1.82 eV. That puts (+1/0) 0.47 eV below HSE06's conduction-band bottom. That study's energy at a charge of 0 isn't plain r²SCAN's, whose self-interaction tends to spread a carrier. The trapped electron's energy is taken from its orbital, as calculated in the same structure without that carrier. Not all of that study's levels are settled.", "At a charge of +1, it has 3 P at 2.40 to 2.46 Å and 3 Al at 2.46 to 2.62 Å. At a charge of 0, with one unpaired electron, it has 4 Al at 2.44 to 2.88 Å and 3 P at 2.53 Å. At a charge of −1, it has 4 Al at 2.42 to 2.65 Å and 3 P at 2.56 to 2.62 Å.", "At a charge of +3 it can rearrange, but the best such structure that was found misses being stable by 0.62 eV where it comes nearest: it has 4 P at 2.46 to 2.50 Å and 6 Al at 2.82 to 2.88 Å.", "The defect's own relaxation in DD-RSH-CAM gained 0.01 eV at +3, 0.01 eV at +2, 0.01 eV at +1, 0.01 eV at 0 and 0.01 eV at −1. With self-interaction taken out, the study in r²SCAN traps an electron 0.47 eV from the conduction-band bottom, at a charge of 0. Methods can differ by half an eV or more on such a carrier, even on one structure.", "At a charge of 0 the defect can capture a hole from the valence-band top, which frees 2.19 eV. The atoms then move, by 12.4 amu^½ Å in mass-weighted distance, and give 0.34 eV to phonons, so the emission peaks at 1.85 eV. Of that relaxation, 0.06 eV is the correction for the cell's size, mostly for the ions' polarisation beyond it. The motion and its forces are only those within the cell. By the forces that set off that motion, the phonons' mean energy is 30 meV. That makes the band 0.24 eV wide at half its height in the cold, and 0.33 eV at 300 K. The two states' parabolas cross 2.5 eV up, which is the classical barrier to capture without light. Any error in DD-RSH-CAM's gap passes into these energies. Stiff modes rule the phonons' mean energy, and far softer ones the atoms' motion, so that Huang–Rhys factor can't be trusted. This isn't the light of a transition within Au's own d or f shells, which wasn't calculated. This hybrid's light, as it's calculated here, wasn't checked against measurement.", "Where Au has a partly filled d or f shell, its levels are less sure, since its starting structures and spins come from semilocal functionals, and a hybrid too can misplace such a shell.", "No starting structure put a second electron into the first one's distortion, so a state with two may lie lower than any here, which would deepen its level or add one.", "The charge 0 is stable by only 0.06 eV, which is within this method's error, so it may not be stable at all."]}, "run_times": ["HSE06 single point, with a search for lower states, in our DFT code, 2 runs (54 to 55 atoms): 43 to 373 s each on 8 vCPUs (Intel Xeon).", "HSE06 relaxation, with a search for lower states, in our DFT code, 7 runs (54 to 55 atoms): 53 to 347 s each on 8 vCPUs (AMD EPYC, Intel Xeon).", "HSE06 band edges of the host in our DFT code (2 atoms): 23 s on 16 vCPUs (Intel Xeon).", "DD-RSH-CAM single point, with a search for lower states, in our DFT code, 2 runs (54 to 55 atoms): 92 to 457 s each on 8 vCPUs (Intel Xeon).", "DD-RSH-CAM relaxation, with a search for lower states, in our DFT code, 7 runs (54 to 55 atoms): 223 to 412 s each on 8 vCPUs (AMD EPYC, Intel Xeon).", "DD-RSH-CAM band edges of the host in our DFT code (2 atoms): 28 s on 16 vCPUs (Intel Xeon).", "HSE06 single point of a reference in our DFT code (1 atoms): 9 s on 8 vCPUs (AMD EPYC).", "r²SCAN single point, with a search for lower states, in our DFT code, 3 runs (54 to 55 atoms): 25 to 45 s each on 8 vCPUs (AMD EPYC, Intel Xeon).", "r²SCAN single point of a reference in our DFT code (1 atoms): 3 s on 8 vCPUs (AMD EPYC)."]}